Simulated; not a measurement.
{"material": "amorphous Si₇₉Al₁₅P₆ oxide", "family": "silicate glasses and oxynitrides", "design": {"base": "Si", "second": "Al", "second_percent": 15, "third": "P", "third_percent": 6, "fourth": null, "fourth_percent": 0, "nitrogen": 0}, "nominal_atomic_percent": {"Al": 5.08, "O": 66.16, "P": 2.03, "Si": 26.73}, "method": "One cell of this glass, which learned potentials quenched from the melt and DFT then relaxed. One cell's values scatter about the glass's. Springs kept the hot anions from pairing. So fast a quench leaves more disorder than a real glass has, and the composition may really crystallise or unmix. VASP then calculated the cells in r²SCAN+rVV10 at one k-point, without spin. A cell counts as relaxed if no force is over 0.15 eV/Å. A learned potential proposes how the ions follow a strain or a field, and directions in which it slides are pinned. That can leave one cell's modulus a fifth too high. The moduli are Voigt's averages, an upper bound. Neighbours are counted within 1.32 times the cation's usual distance to its three nearest anions, and their means are over the cations. The mean bond length averages each kind of bond's median. The formation energy is from the elements' crystals and molecules, whose runs had their own cutoff and k-meshes, with no correction. The electrons' responses are plain r²SCAN's. The spectrum is of independent electrons on a finer mesh, with the empty bands raised by HSE06's shift. Tauc's line is fitted where α is 30,000 to 200,000 per cm, and no gap is given where it ends well below the cells' lowest transitions. The index is at 633 nm, from ε∞ in a finite field, with that spectrum's dispersion.", "check_against_measurements": {"summary": "Against measurements on dense films and bulk glasses of oxides and oxynitrides, this method's mean error, and its root-mean-square error in a change, were: density 1% low and 5% (45 cases); Young's modulus 18% low and 21% (29 cases); index 1% high and 3% (34 cases); dielectric constant κ 3% low and 37% (76 cases); Tauc gap 13% low and 23% (31 cases, and 1 with no value). Over amorphous materials of all sorts, they were 1% high and 2% for 50 bond lengths, and 1% high and 13% for 53 coordination numbers. No formation energy or thermal conductivity was compared.", "properties": {"density": {"bar": "met", "least_change_taken_as_resolved": "12%"}, "Young's modulus": {"bar": "missed, with an error in a change of 21% (23% among films), against a bar of 11% and 64% for predicting no change", "least_change_taken_as_resolved": "26%"}, "refractive index": {"bar": "missed, with an error in a change of 4.1% among films, against a bar of 3.5% and 19% for predicting no change", "least_change_taken_as_resolved": "7%"}, "dielectric constant κ": {"bar": "missed, with an error in a change of 37% (45% among films), against a bar of 15% and 90% for predicting no change", "least_change_taken_as_resolved": "57%"}, "Tauc gap": {"bar": "missed, with an error in a change of 23%, against a bar of 9% and 39% for predicting no change", "least_change_taken_as_resolved": "26%"}, "mean bond length": {"bar": "missed, with an error in a change of 2.7% among films, against a bar of 2% and 22% for predicting no change", "least_change_taken_as_resolved": "4%"}, "mean coordination number": {"bar": "missed, with an error in a change of 13% (15% among films), against a bar of 10% and 69% for predicting no change", "least_change_taken_as_resolved": "17%"}}}, "atoms_in_the_cell": {"Al": 6, "O": 68, "P": 2, "Si": 27}, "density_g_per_cm3": 2.173, "youngs_modulus_gpa": 67.901, "mean_coordination": 4.0, "mean_bond_length_angstrom": 1.635, "formation_energy_ev_per_atom": -2.954, "static_dielectric_constant": 3.807, "refractive_index": 1.455, "tauc_gap_ev": 7.437, "bulk_modulus_gpa": 40.107, "shear_modulus_gpa": 27.878, "electronic_dielectric_constant": 2.096, "hse06_gap_between_levels_at_gamma_ev": 6.277, "failures": [], "structure_from_the_learned_potential": {"cubic_cell_side_angstrom": 11.666, "positions_angstrom": {"Al": [[5.657, 1.147, 11.589], [0.298, 7.518, 8.884], [10.348, 4.423, 1.024], [1.561, 7.615, 1.837], [2.68, 10.994, 5.918], [11.349, 0.106, 5.528]], "O": [[3.272, 4.806, 0.33], [6.751, 7.055, 6.762], [1.15, 10.984, 4.797], [8.784, 4.421, 5.038], [6.692, 8.438, 4.388], [7.425, 4.577, 2.593], [1.625, 8.498, 9.225], [2.674, 2.735, 1.539], [11.419, 6.535, 10.123], [9.638, 3.074, 0.172], [3.095, 7.325, 1.009], [2.764, 10.732, 2.703], [1.381, 8.602, 3.25], [8.482, 10.249, 9.571], [4.165, 0.369, 11.203], [2.056, 10.214, 7.31], [1.538, 3.748, 6.818], [9.832, 5.949, 0.427], [0.531, 1.597, 2.43], [3.453, 0.847, 6.16], [5.268, 11.321, 3.357], [8.548, 1.208, 5.74], [4.142, 3.219, 7.011], [0.625, 5.981, 4.89], [10.411, 10.557, 6.311], [8.244, 7.704, 8.896], [1.214, 3.677, 3.606], [4.772, 2.811, 0.091], [6.967, 9.807, 2.01], [3.692, 9.961, 4.993], [6.501, 0.788, 1.379], [0.175, 7.601, 0.881], [10.009, 0.685, 1.274], [4.687, 8.832, 2.796], [1.984, 0.582, 9.671], [8.117, 0.7, 8.151], [9.476, 0.831, 10.369], [0.188, 1.457, 6.428], [6.319, 5.866, 4.425], [3.662, 10.268, 9.403], [3.059, 4.796, 5.036], [7.991, 3.232, 7.261], [11.436, 8.236, 5.747], [10.572, 8.77, 8.38], [9.854, 8.411, 10.949], [0.366, 6.516, 7.386], [4.832, 5.397, 2.271], [8.484, 2.41, 3.386], [3.832, 8.255, 7.876], [7.862, 11.566, 3.535], [10.047, 4.411, 2.744], [2.136, 7.589, 5.98], [8.954, 5.702, 7.317], [10.353, 0.593, 3.993], [0.421, 4.027, 1.083], [0.126, 1.597, 11.247], [2.223, 5.907, 2.729], [3.356, 5.691, 7.387], [6.82, 0.676, 10.389], [6.046, 1.496, 6.67], [0.077, 10.696, 2.444], [2.415, 2.914, 10.694], [4.339, 1.102, 8.643], [0.455, 2.599, 8.845], [8.968, 8.252, 6.446], [4.547, 7.286, 5.531], [10.583, 3.695, 6.928], [6.691, 7.148, 2.116]], "P": [[0.714, 7.049, 6.012], [3.338, 3.251, 0.225]], "Si": [[3.551, 7.174, 6.758], [1.197, 1.908, 10.096], [1.122, 3.051, 2.105], [3.49, 5.889, 1.547], [3.038, 4.293, 6.608], [8.224, 7.133, 7.382], [2.749, 9.341, 8.47], [8.704, 4.015, 3.46], [9.213, 8.832, 9.552], [11.07, 0.478, 2.434], [6.123, 7.211, 5.289], [1.359, 10.199, 3.305], [8.716, 1.061, 4.168], [3.571, 0.167, 9.75], [6.297, 8.568, 2.785], [6.337, 5.721, 2.815], [10.177, 1.614, 11.57], [0.259, 2.836, 7.244], [10.33, 9.047, 6.711], [8.155, 0.204, 9.687], [6.639, 11.349, 2.491], [4.114, 10.206, 3.477], [4.477, 1.615, 7.11], [1.795, 5.07, 4.091], [10.744, 7.092, 11.482], [9.091, 4.241, 6.62], [7.614, 1.67, 6.997]]}}, "structure_relaxed_by_dft": {"cubic_cell_side_angstrom": 11.652, "positions_angstrom": {"Al": [[5.636, 1.144, 11.561], [0.285, 7.453, 8.859], [10.358, 4.426, 1.055], [1.6, 7.598, 1.841], [2.679, 10.993, 5.906], [11.342, 0.104, 5.53]], "O": [[3.264, 4.783, 0.323], [6.707, 7.064, 6.754], [1.149, 10.967, 4.794], [8.77, 4.425, 5.047], [6.673, 8.452, 4.374], [7.462, 4.594, 2.592], [1.617, 8.438, 9.155], [2.684, 2.706, 1.523], [11.403, 6.488, 10.118], [9.614, 3.085, 0.227], [3.128, 7.318, 0.998], [2.751, 10.733, 2.683], [1.41, 8.578, 3.259], [8.506, 10.24, 9.56], [4.136, 0.36, 11.219], [2.058, 10.229, 7.304], [1.53, 3.758, 6.8], [9.837, 5.955, 0.474], [0.543, 1.568, 2.431], [3.45, 0.857, 6.155], [5.264, 11.324, 3.323], [8.522, 1.218, 5.73], [4.133, 3.224, 7.038], [0.64, 5.972, 4.863], [10.408, 10.541, 6.313], [8.216, 7.703, 8.895], [1.246, 3.655, 3.601], [4.761, 2.799, 0.057], [6.962, 9.81, 1.983], [3.689, 9.968, 4.971], [6.514, 0.813, 1.356], [0.22, 7.592, 0.871], [9.983, 0.679, 1.295], [4.679, 8.836, 2.771], [1.948, 0.558, 9.69], [8.134, 0.703, 8.144], [9.424, 0.853, 10.389], [0.182, 1.467, 6.415], [6.312, 5.874, 4.411], [3.627, 10.236, 9.426], [3.077, 4.793, 5.031], [7.971, 3.233, 7.268], [11.392, 8.2, 5.724], [10.556, 8.717, 8.358], [9.867, 8.392, 10.934], [0.344, 6.476, 7.353], [4.857, 5.369, 2.242], [8.515, 2.421, 3.376], [3.848, 8.281, 7.831], [7.856, 11.568, 3.52], [10.089, 4.424, 2.78], [2.108, 7.597, 5.983], [8.919, 5.712, 7.313], [10.347, 0.583, 4.004], [0.436, 4.003, 1.081], [0.099, 1.605, 11.241], [2.246, 5.891, 2.714], [3.338, 5.706, 7.377], [6.773, 0.63, 10.35], [6.031, 1.486, 6.706], [0.066, 10.657, 2.448], [2.403, 2.898, 10.677], [4.294, 1.095, 8.657], [0.455, 2.597, 8.832], [8.922, 8.26, 6.438], [4.514, 7.284, 5.484], [10.562, 3.705, 6.933], [6.691, 7.152, 2.104]], "P": [[0.7, 7.03, 5.993], [3.331, 3.235, 0.211]], "Si": [[3.54, 7.184, 6.731], [1.174, 1.9, 10.091], [1.136, 3.023, 2.104], [3.515, 5.877, 1.527], [3.036, 4.297, 6.608], [8.181, 7.138, 7.377], [2.739, 9.326, 8.45], [8.73, 4.026, 3.469], [9.212, 8.811, 9.544], [11.056, 0.459, 2.444], [6.096, 7.221, 5.27], [1.359, 10.176, 3.305], [8.714, 1.069, 4.163], [3.536, 0.151, 9.765], [6.29, 8.574, 2.766], [6.351, 5.719, 2.801], [10.142, 1.624, 11.587], [0.253, 2.847, 7.235], [10.302, 9.025, 6.695], [8.138, 0.197, 9.674], [6.642, 11.353, 2.465], [4.107, 10.209, 3.453], [4.46, 1.617, 7.129], [1.815, 5.057, 4.078], [10.755, 7.076, 11.481], [9.069, 4.248, 6.628], [7.603, 1.672, 7.0]]}}, "run_times": ["melt and quench on the learned potential PET-MAD-S 1.6 (with VASP's single points, to correct its pressure), 6 runs (98 to 103 atoms): 7,569 to 8,200 s each on 4 vCPUs (AMD EPYC).", "r²SCAN+rVV10 relaxation in VASP, 6 runs (98 to 103 atoms): 229 to 1,292 s each on 16 vCPUs (AMD EPYC, Intel Xeon).", "r²SCAN response to a field in VASP, 4 runs (98 to 103 atoms): 896 to 1,754 s each on 16 vCPUs (AMD EPYC, Intel Xeon).", "r²SCAN+rVV10 force constants in VASP, 4 runs (98 to 103 atoms): 418 to 729 s each on 16 vCPUs (AMD EPYC, Intel Xeon).", "r²SCAN+rVV10 elastic constants in VASP, 6 runs (98 to 103 atoms): 742 to 1,332 s each on 16 vCPUs (AMD EPYC).", "HSE06 levels in VASP, 4 runs (98 to 103 atoms): 97 to 253 s each on 16 vCPUs (AMD EPYC, Intel Xeon).", "r²SCAN optical spectrum in VASP, 4 runs (98 to 103 atoms): 436 to 780 s each on 16 vCPUs (AMD EPYC, Intel Xeon).", "r²SCAN response to a field in VASP (again, by damped steps, as the Born charges had missed their sum rule), 3 runs (98 to 103 atoms): 1,012 to 1,876 s each on 16 vCPUs (AMD EPYC, Intel Xeon)."]}